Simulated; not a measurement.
{"formula": "HoPdAl", "space_group": "Pnma", "property": "Bader charges", "method": {"name": "r²SCAN, with Bader's analysis of the density", "program": "our DFT code", "known_error": "In our tests on ten compounds of lanthanides with 4f in the core, our DFT code's charge on the lanthanide was 0.03 to 0.08 e higher than VASP's, and no other element's differed by more."}, "notes": ["A Bader charge is not an oxidation state: in a salt it's usually smaller, and in an alloy it also counts how the atoms share the space.", "Our own script averages the atoms' charges, and gives any maximum of the density on a bond between two like atoms of a non-metal or metalloid to those atoms.", "Electrons between the atoms, as in an electride, count as an atom's unless the density has a maximum there.", "The remaining notes are on the crystal's structure and ground state.", "Ho is calculated as trivalent, with its 4f electrons held in the core, so their moment and levels are left out. Its PAW file is pslibrary's, regenerated with an added f projector that was set by agreement with VASP."], "caution": "The crystal's structure or ground state is in some doubt; see the notes after the results.", "values": {"mean_charges_e": {"Ho": 1.53, "Pd": -2.5, "Al": 0.97}, "mean_basin_volumes_Å3": {"Ho": 16.6, "Pd": 29.2, "Al": 12.4}}, "structure": {"cell": {"a": 6.84, "b": 4.408, "c": 7.732}, "sites": [["Ho", "4c", 0.0341, 0.25, 0.1795], ["Pd", "4c", 0.2697, 0.25, 0.8808], ["Al", "4c", 0.1418, 0.25, 0.5616]], "relaxed_in": "r²SCAN", "starting_structure": "a calculated one from the Materials Project"}, "ground_state": {"method": "r²SCAN", "program": "our DFT code", "energy_above_hull_meV_per_atom": 0, "magnetic_order_without_4f_moments": "none"}, "notes_on_the_results": {"notes": ["The remaining notes are on the crystal's structure and ground state.", "Learned potentials relaxed some other structures of this formula and put them higher, and DFT didn't calculate them, so one may still be lower."]}, "run_times": {"this_property": ["Our DFT code, r²SCAN single point with Bader charges (12 atoms, 400 k-points): 14 s on 16 vCPUs (AMD EPYC)."]}}